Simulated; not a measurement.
{"formula": "Tl3OF", "space_group": "P2_1/m", "property": "band gap", "method": {"name": "HSE06, without phonons or spin–orbit coupling, but for the values that name the coupling", "program": "dft", "known_error": "In our tests on 150 semiconductors to which it gave 1 to 4 eV, HSE06 missed the measured gap by 0.3 eV on average, and was up to about 1 eV too narrow in ionic ones."}, "notes": ["HSE06's band edges were sought on its k-mesh, at points where the ground state's bands lie at or near their edges, and where its own levels pointed to a narrower gap. So a place that symmetry doesn't fix is usually taken from those bands, and is only rough.", "The change that spin–orbit coupling makes to the gap is from HSE06 made self-consistent with it.", "In our tests on five halides of Tl or Pb, HSE06's gap with the coupling was 0.4 to 1.0 eV narrower than the measured one.", "Coordinates of k are in the reciprocal axes of the conventional cell."], "structure": {"cell": {"a": 7.379, "b": 3.574, "c": 9.649, "beta": 107.4}, "sites": [["Tl", "2e", 0.0135, 0.25, 0.3109], ["Tl", "2e", 0.2824, 0.25, 0.9833], ["Tl", "2e", 0.5109, 0.25, 0.3398], ["O", "2e", 0.6222, 0.25, 0.1483], ["F", "2e", 0.8393, 0.25, 0.4943]], "relaxed_in": "r²SCAN+rVV10", "starting_structure": "a calculated one from the Alexandria database"}, "values": {"band_gap_eV": 1.08, "gap_type": "indirect", "valence_top_at": "near k = (0.5, 0.23, −0.5)", "conduction_bottom_at": "near k = (0.37, 0.45, −0.43)", "least_direct_gap_eV": 1.45, "least_direct_gap_at": "near k = (0.31, 0.44, −0.37)", "band_gap_with_spin_orbit_eV": 1.02, "least_direct_gap_with_spin_orbit_eV": 1.36}, "ground_state": {"method": "r²SCAN+rVV10", "program": "dft", "energy_above_hull_meV_per_atom": 103, "band_gap_eV": 0.78, "band_gap_with_spin_orbit_eV": 0.71, "magnetic_order": "none"}, "run_times": {"this_property": ["HSE06 single point with band energies, 2 runs (10 atoms): 12 s (70 k-points, bands at 15 k-points) and 12 s (18 k-points, bands at 3 k-points) on 16 vCPUs.", "HSE06+SOC single point with band energies (10 atoms, 18 k-points, bands at 3 k-points): 85 s on 16 vCPUs (Intel Xeon).", "Together these used 29 vCPU-minutes."]}}